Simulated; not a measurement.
{"formula": "Ba2PtIn", "space_group": "Cm", "property": "one free layer's structure and bands, and the energy to peel it off the crystal", "method": {"name": "r²SCAN+rVV10", "program": "dft", "known_error": "Layers with moments or a Hubbard U are all but untested against measurement, and in our tests of r²SCAN+rVV10 on others its exfoliation energies lay within the wide scatter of measurements for three crystals and 35% under the one measurement for a fourth, and of gapless layers only graphene has been compared, whose work function it put 0.3 eV too low."}, "notes": ["The layer's values leave out spin–orbit coupling.", "r²SCAN can give a metal moments that the real one lacks, so the layer's may be false, and so may the bands that it has with them.", "The layer was relaxed with about 14 Å of vacuum between its images, keeping its symmetry, and wasn't tested for distortions or unstable vibrations. Its cell is converged to about 0.3% by its stress, with any steps made between relaxations in fixed cells.", "The space group and the ground state are the bulk crystal's, as are the sizes of the errors in the later notes, though their warnings about the method hold for the layer too."], "caution": "Some of these results are doubtful; see the notes after them.", "structure": {"free_layer": {"layer_group_in_its_standard_setting": "p-6m2", "cell": {"a": 4.775, "b": 4.775, "gamma": 120.0}, "columns": ["element", "x", "y", "height_Å"], "atoms": [["Ba", 0.0, 0.0, -2.024], ["Ba", 0.0, 0.0, 2.024], ["Pt", 0.3333, 0.6667, 0.0], ["In", 0.6667, 0.3333, 0.0]], "relaxed_in": "r²SCAN+rVV10"}, "bulk_crystal": {"cell": {"a": 8.738, "b": 4.422, "c": 8.794, "beta": 106.59}, "sites": [["Ba", "2a", 0, 0, 0], ["Ba", "2a", 0.1471, 0, 0.507], ["Pt", "2a", 0.447, 0, 0.2532], ["In", "2a", 0.7617, 0, 0.2534]], "relaxed_in": "r²SCAN+rVV10", "starting_structure": "a calculated one from the Alexandria database"}}, "values": {"exfoliation_energy_meV_per_Å2": 26.8, "exfoliation_energy_meV_per_atom": 130, "layer_band_gap_eV": 0.0, "layer_states_at_fermi_level_per_eV_per_atom": 0.79, "layer_work_function_eV": 2.41, "layer_magnetic_order": "ferromagnetic", "layer_net_moment_μB_per_formula_unit": 0.58, "layer_thickness_between_outermost_nuclei_Å": 4.05, "layer_strain_when_freed_percent": {"least": -5.4, "greatest": 8.1}, "layer_spacing_in_the_crystal_Å": 8.43, "shortest_contact_between_layers_Å": 4.86}, "ground_state": {"method": "r²SCAN+rVV10", "program": "dft", "energy_above_hull_meV_per_atom": 106, "magnetic_order": "none"}, "notes_on_the_results": {"notes": ["Those differ slightly, which adds to the error of any difference between the runs, and can by itself fail a check.", "Unlike the crystal, the free layer has moments, from a start with parallel spins, which alone was tried.", "The shortest contact between the crystal's layers is Ba–Ba, which may be partly a chemical bond, unlike those in the van der Waals crystals of our tests."]}, "run_times": {"this_property": ["r²SCAN+rVV10 single point, 3 runs (4 atoms, 1,352 k-points): 17 to 33 s each on 16 vCPUs (AMD EPYC), summing to 69 s.", "r²SCAN+rVV10 single point, 2 runs (4 atoms, cell with vacuum): 38 s (169 k-points) and 96 s (144 k-points, spin-polarised) on 4 vCPUs (AMD EPYC).", "r²SCAN+rVV10 single point, 2 runs (4 atoms, 169 k-points, spin-polarised, cell with vacuum): 49 to 58 s each on 16 vCPUs (AMD EPYC).", "r²SCAN+rVV10 relaxation in a fixed cell, 9 runs (4 atoms, 169 k-points, spin-polarised, cell with vacuum): from 88 s (3 steps) to 3.0 min (5 steps) on 16 vCPUs (AMD EPYC), summing to 20 min.", "r²SCAN+rVV10 single point with band energies (4 atoms, 144 k-points, bands at 78 k-points, spin-polarised, cell with vacuum): 73 s on 16 vCPUs (AMD EPYC).", "Together these used 6.5 vCPU-hours."]}}